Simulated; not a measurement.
{"material": "VGe₂ on AlGaN₂(0001)", "family": "contacts to nitride semiconductors", "design": {"semiconductor": "AlGaN2", "face": "(0001)", "contact": "VGe2"}, "name": "VGe₂ on AlGaN₂(0001)", "semiconductor": "AlGaN2", "semiconductor_face": "(0001)", "contact": "VGe2", "contact_structure": "CrSi₂ type", "contact_space_group": "P6_222", "spin": "none, so any magnetic order is left out", "terminating_element": null, "segregated_element": null, "method": "Periodic cells of alternating semiconductor and contact, each with two interfaces and its own orientation of the contact, which takes the strain. The learned potential PET-MAD chose each cell's endings and arrangement. Our DFT code then relaxed all but the semiconductor's middle in r²SCAN (PAW, 480 eV). A barrier joins r²SCAN's Fermi level to the bulk's HSE06 band edges through the electrostatic potential in that middle, with spin–orbit coupling in the valence edge. It is the named face's, and the interface energy is the mean of that face's and the opposite one's. The interface energy is against the bulk semiconductor and the strained contact, whose strain energy is the learned potential's, at the chemical potentials given, which are in the middle of any range that is left free, and against the pure element for any added atoms. That with no reservoir has each cell at the potentials that favour it least, of those that the two crystals allow with the difference between the two mixed elements held as given. A relaxation has settled once its forces are under 0.12 eV/Å and the next step promises under 0.03 eV, or once they are under 0.35 eV/Å and two steps have gained under 0.03 eV.", "check_against_measurements": {"summary": "This method failed its comparison with measurements on such contacts. Against published electron barriers of 13 contacts on GaN and AlN, it was 1.16 eV off (root mean square), though studies of n-type and p-type layers differ by more than that among themselves. Within one study, the difference between two contacts was 1.00 eV off, which is worse than the 0.42 eV of predicting none. AlGaN₂, BN, most compounds and interface energies are unchecked. That comparison came before the search was made to favour stoichiometric faces, and a rerun of most of its cases was still worse than predicting none. The calculated gaps of GaN and AlN are 3.15 and 5.61 eV, against a measured 3.43 (Liu et al., MRS Proceedings) and 6.02 (Physical Review B 82, 075208, 2010). So these values are this method's, and aren't known to be a real contact's.", "properties": {}}, "notes": ["across this face the ordered alloy is a stack of pure planes, and each face is tried with only three of its four endings, so which parent compound's layer the contact meets, and a surplus of up to a plane, needn't be a preference", "on this polar face the barrier is rough, as the potential's slope in the semiconductor's middle is followed in a straight line to the face", "every interface is clean and at 0 K; the search lets the outer 3 to 4 Å of each crystal mix, which for a reactive metal can take up most or all of the contact, as that may be only 11 Å thick", "the search is short and can miss the lowest arrangement, and the barriers have no image lowering or band bending", "the k-mesh is shifted to leave out the zone's centre, so states at a band's very edge aren't sampled; a negative barrier means that the Fermi level lies in the band, and its size is rough", "VASP supplied the band edges' small steps from the k-mesh to the true extrema, and the spin–orbit shift", "the two mixed elements' chemical potentials differ as the energies of formation of AlN and GaN do, or as nearly as the contact allows", "in choosing the cells, any more or less N than a stoichiometric face has was priced at whichever end of the semiconductor's range of chemical potentials favours it least", "AlGaN₂ is an ordered crystal, which stands for the alloy with equal parts", "the search could add or remove outer atoms, so the element that meets the contact needn't be the one that usually ends this face"], "electron_barrier_eV": 1.96, "hole_barrier_eV": 2.23, "hse06_band_gap_eV": 4.18, "interface_energy_J_per_m2": 1.78, "interface_energy_with_no_reservoir_J_per_m2": 1.81, "values_are": "means over the cells", "cells_without_a_result": 0, "barrier_standard_error_eV": 0.19, "barrier_standard_error_is": "from the 0.27 eV by which such a contact's cells usually scatter", "chemical_potentials_against_the_elements_eV": {"Al": -2.6, "Ga": -0.65, "N": -0.65, "V": -0.19, "Ge": -0.1}, "cells": [{"contact_face": "(0001)", "contact_strains_percent": [0.6, 0.6], "area_angstrom2": 60.0, "formula": "Al28Ga35Ge52N63V27", "electron_barrier_eV": 1.94, "hole_barrier_eV": 2.24, "interface_energy_J_per_m2": 1.77, "rough_electron_barrier_at_the_opposite_face_eV": 1.17, "k_mesh": [4, 4, 1], "largest_force_eV_per_angstrom": 0.094, "relaxation_settled": true, "thickest_mixed_layer_angstrom": 0.0, "contact_atoms": 79, "contact_atoms_over_3.6_angstrom_from_the_semiconductors": 63, "structure_from_the_learned_potential": {"lattice_angstrom": [[-1.573, -8.172, 0.0], [6.291, -5.448, 0.0], [-0.615, 1.653, 42.915]], "species": ["V", "V", "V", "Ge", "Ge", "Ge", "Ge", "Ge", "Ge", "V", "V", "V", "Ge", "Ge", "Ge", "Ge", "N", "N", "N", "N", "N", "N", "N", "Ga", "Ga", "Ga", "Ga", "Ga", "Ga", "Ga", "N", "N", "N", "N", "N", "N", "N", "Al", "Al", "Al", "Al", "Al", "Al", "Al", "N", "N", "N", "N", "N", "N", "N", "Ga", "Ga", "Ga", "Ga", "Ga", "Ga", "Ga", "N", "N", "N", "N", "N", "N", "N", "Al", "Al", "Al", "Al", "Al", "Al", "Al", "N", "N", "N", "N", "N", "N", "N", "Ga", "Ga", "Ga", "Ga", "Ga", "Ga", "Ga", "N", "N", "N", "N", "N", "N", "N", "Al", "Al", "Al", "Al", "Al", "Al", "Al", "N", "N", "N", "N", "N", "N", "N", "Ga", "Ga", "Ga", "Ga", "Ga", "Ga", "Ga", "N", "N", "N", "N", "N", "N", "N", "Al", "Al", "Al", "Al", "Al", "Al", "Al", "N", "N", "N", "N", "N", "N", "N", "Ga", "Ga", "Ga", "Ga", "Ga", "Ga", "Ga", "Ge", "Ge", "Ge", "Ge", "Ge", "Ge", "V", "V", "V", "Ge", "Ge", "V", "V", "V", "Ge", "Ge", "Ge", "Ge", "Ge", "Ge", "Ge", "Ge", "Ge", "Ge", "V", "V", "V", "Ge", "Ge", "Ge", "Ge", "Ge", "Ge", "V", "V", "V", "Ge", "Ge", "Ge", "Ge", "Ge", "Ge", "V", "V", "V", "Ge", "Ge", "Ge", "Ge", "Ge", "Ge", "V", "V", "V", "Ge", "Ge", "Ge", "Ge", "Ge", "Ge", "V", "V", "V"], "cartesian_positions_angstrom": [[2.06, -3.523, -14.74], [3.76, -7.989, -14.738], [-0.908, -7.171, -14.655], [4.313, -5.248, -14.695], [1.644, -6.18, -14.657], [0.072, -1.729, -14.602], [1.135, -9.078, -14.515], [-0.437, -4.454, -14.54], [3.368, -10.565, -14.509], [1.613, -7.6, -12.532], [3.055, -5.53, -12.499], [0.451, -5.583, -12.44], [5.967, -5.363, -12.421], [4.434, -7.636, -12.413], [1.769, -3.339, -12.336], [2.848, -11.478, -12.325], [1.573, -8.157, -10.642], [4.717, -8.155, -10.557], [-0.005, -5.448, -10.562], [1.584, -2.742, -10.514], [4.719, -13.616, -10.492], [3.124, -10.909, -10.483], [3.173, -5.443, -10.455], [0.024, -9.07, -9.922], [3.126, -9.074, -9.916], [-0.022, -3.634, -9.882], [1.594, -6.354, -9.857], [4.732, -11.792, -9.844], [4.72, -6.346, -9.79], [3.142, -3.659, -9.749], [0.006, -9.083, -7.955], [3.144, -9.077, -7.95], [-0.006, -3.631, -7.932], [1.57, -6.361, -7.916], [4.721, -11.801, -7.904], [4.725, -6.361, -7.867], [3.141, -3.631, -7.843], [1.572, -8.179, -7.328], [0.003, -5.446, -7.315], [-1.558, -8.172, -7.31], [4.713, -8.181, -7.31], [1.56, -2.714, -7.308], [3.151, -10.885, -7.304], [3.142, -5.458, -7.286], [3.147, -10.891, -5.431], [1.572, -8.174, -5.448], [0.002, -5.446, -5.439], [4.715, -8.177, -5.436], [3.142, -5.452, -5.419], [1.564, -2.719, -5.434], [0.005, 0.002, -5.435], [3.143, -3.629, -4.752], [0.001, -9.077, -4.748], [4.72, -11.801, -4.75], [3.143, -9.077, -4.748], [1.57, -6.36, -4.749], [-0.002, -3.632, -4.748], [4.722, -6.357, -4.751], [3.145, -3.632, -2.798], [0.0, -9.08, -2.798], [4.718, -11.804, -2.798], [3.145, -9.08, -2.798], [1.573, -6.356, -2.798], [0.0, -3.632, -2.798], [4.718, -6.356, -2.798], [3.145, -10.896, -2.226], [1.573, -8.172, -2.226], [0.0, -5.448, -2.226], [4.718, -8.172, -2.226], [3.145, -5.448, -2.226], [1.573, -2.724, -2.226], [0.0, 0.0, -2.226], [3.145, -10.896, -0.334], [1.573, -8.172, -0.334], [0.0, -5.448, -0.334], [4.718, -8.172, -0.334], [3.145, -5.448, -0.334], [1.573, -2.724, -0.334], [0.0, 0.0, -0.334], [3.145, -3.632, 0.334], [0.0, -9.08, 0.334], [4.718, -11.804, 0.334], [3.145, -9.08, 0.334], [1.573, -6.356, 0.334], [0.0, -3.632, 0.334], [4.718, -6.356, 0.334], [3.145, -3.632, 2.3], [0.0, -9.08, 2.3], [4.718, -11.804, 2.3], [3.145, -9.08, 2.3], [1.573, -6.356, 2.3], [0.0, -3.632, 2.3], [4.718, -6.356, 2.3], [3.145, -10.896, 2.872], [1.573, -8.172, 2.872], [0.0, -5.448, 2.872], [4.718, -8.172, 2.872], [3.145, -5.448, 2.872], [1.573, -2.724, 2.872], [0.0, 0.0, 2.872], [3.145, -10.892, 4.773], [1.571, -8.172, 4.773], [0.0, -5.447, 4.769], [4.717, -8.172, 4.769], [3.143, -5.449, 4.772], [1.569, -2.722, 4.77], [0.001, 0.0, 4.771], [3.143, -3.629, 5.418], [-0.0, -9.08, 5.428], [4.72, -11.803, 5.423], [3.146, -9.075, 5.428], [1.568, -6.357, 5.426], [-0.002, -3.632, 5.427], [4.719, -6.357, 5.422], [-0.002, -3.634, 7.394], [4.721, -11.805, 7.394], [4.72, -6.358, 7.392], [3.144, -3.629, 7.388], [0.004, -9.079, 7.408], [1.567, -6.361, 7.406], [3.146, -9.073, 7.41], [3.145, -5.447, 7.929], [3.15, -10.897, 7.934], [4.716, -13.62, 7.95], [1.564, -2.73, 7.958], [1.572, -8.172, 7.963], [4.73, -8.169, 7.971], [-0.005, -5.442, 7.973], [3.136, -5.435, 9.83], [3.154, -10.895, 9.843], [1.565, -2.733, 9.858], [6.283, -5.456, 9.86], [4.728, -8.157, 9.881], [-0.008, -5.451, 9.878], [1.573, -8.177, 9.92], [3.151, -3.626, 10.461], [3.174, -9.084, 10.492], [1.571, -6.337, 10.51], [4.696, -6.332, 10.526], [-0.017, -9.103, 10.527], [4.708, -11.819, 10.535], [-0.001, -3.634, 10.697], [0.641, -1.091, 12.973], [3.757, -9.908, 12.973], [2.674, -2.814, 12.977], [4.182, -7.174, 12.99], [1.979, -5.509, 12.988], [-0.645, -6.356, 13.002], [1.562, -8.202, 13.134], [4.741, -4.555, 13.225], [-0.002, -3.666, 13.341], [2.63, -9.123, 15.197], [0.501, -7.286, 15.204], [3.136, -6.367, 15.257], [1.584, -1.876, 15.267], [4.707, -10.896, 15.27], [5.82, -5.499, 15.22], [3.658, -3.638, 15.228], [5.179, -8.15, 15.284], [1.097, -4.602, 15.291], [0.272, -2.317, 17.422], [1.832, -6.86, 17.406], [3.406, -11.385, 17.41], [-0.274, -5.008, 17.426], [1.318, -9.552, 17.408], [4.459, -5.9, 17.405], [2.372, -4.11, 17.44], [3.915, -8.65, 17.436], [-0.782, -7.742, 17.428], [3.672, -10.018, 19.587], [0.527, -0.936, 19.585], [2.097, -5.477, 19.586], [2.623, -2.745, 19.593], [4.195, -7.281, 19.581], [-0.524, -6.382, 19.588], [0.002, -3.656, 19.606], [1.573, -8.195, 19.6], [4.721, -4.562, 19.603], [1.046, -4.568, 21.772], [2.625, -9.105, 21.76], [5.768, -5.472, 21.767], [5.235, -8.203, 21.761], [0.525, -7.292, 21.763], [3.669, -3.66, 21.77], [4.715, -10.923, 21.759], [1.571, -1.839, 21.761], [3.142, -6.381, 21.757], [0.273, -2.307, 23.915], [1.842, -6.846, 23.935], [3.418, -11.37, 23.946], [-0.278, -5.046, 23.95], [1.312, -9.552, 23.933], [4.435, -5.926, 23.928], [2.358, -4.106, 23.933], [3.93, -8.658, 23.928], [-0.783, -7.735, 23.927], [3.68, -10.005, 26.147], [0.478, -0.926, 26.068], [2.086, -5.466, 26.09], [2.616, -2.724, 26.1], [4.215, -7.306, 26.1], [-0.488, -6.424, 26.168], [-0.007, -3.651, 26.057], [1.587, -8.199, 26.107], [4.7, -4.562, 26.082]]}, "structure_relaxed_in_r2scan": {"lattice_angstrom": [[-1.573, -8.172, 0.0], [6.291, -5.448, 0.0], [-0.778, 1.65, 43.034]], "species": ["V", "V", "V", "Ge", "Ge", "Ge", "Ge", "Ge", "Ge", "V", "V", "V", "Ge", "Ge", "Ge", "Ge", "N", "N", "N", "N", "N", "N", "N", "Ga", "Ga", "Ga", "Ga", "Ga", "Ga", "Ga", "N", "N", "N", "N", "N", "N", "N", "Al", "Al", "Al", "Al", "Al", "Al", "Al", "N", "N", "N", "N", "N", "N", "N", "Ga", "Ga", "Ga", "Ga", "Ga", "Ga", "Ga", "N", "N", "N", "N", "N", "N", "N", "Al", "Al", "Al", "Al", "Al", "Al", "Al", "N", "N", "N", "N", "N", "N", "N", "Ga", "Ga", "Ga", "Ga", "Ga", "Ga", "Ga", "N", "N", "N", "N", "N", "N", "N", "Al", "Al", "Al", "Al", "Al", "Al", "Al", "N", "N", "N", "N", "N", "N", "N", "Ga", "Ga", "Ga", "Ga", "Ga", "Ga", "Ga", "N", "N", "N", "N", "N", "N", "N", "Al", "Al", "Al", "Al", "Al", "Al", "Al", "N", "N", "N", "N", "N", "N", "N", "Ga", "Ga", "Ga", "Ga", "Ga", "Ga", "Ga", "Ge", "Ge", "Ge", "Ge", "Ge", "Ge", "V", "V", "V", "Ge", "Ge", "V", "V", "V", "Ge", "Ge", "Ge", "Ge", "Ge", "Ge", "Ge", "Ge", "Ge", "Ge", "V", "V", "V", "Ge", "Ge", "Ge", "Ge", "Ge", "Ge", "V", "V", "V", "Ge", "Ge", "Ge", "Ge", "Ge", "Ge", "V", "V", "V", "Ge", "Ge", "Ge", "Ge", "Ge", "Ge", "V", "V", "V", "Ge", "Ge", "Ge", "Ge", "Ge", "Ge", "V", "V", "V"], "cartesian_positions_angstrom": [[2.364, -3.511, -14.597], [3.941, -8.019, -14.716], [-0.699, -7.227, -14.585], [4.494, -5.332, -14.685], [1.794, -6.188, -14.647], [0.29, -1.698, -14.658], [1.363, -9.089, -14.534], [-0.225, -4.448, -14.614], [3.57, -10.6, -14.542], [1.774, -7.641, -12.525], [3.095, -5.632, -12.514], [0.435, -5.61, -12.462], [6.084, -5.39, -12.386], [4.818, -7.694, -12.397], [1.361, -3.272, -12.341], [2.865, -11.548, -12.415], [1.589, -8.16, -10.636], [4.737, -8.154, -10.467], [-0.01, -5.458, -10.548], [1.579, -2.748, -10.467], [4.734, -13.605, -10.432], [3.107, -10.912, -10.526], [3.179, -5.45, -10.468], [0.038, -9.079, -9.913], [3.14, -9.079, -9.935], [-0.012, -3.651, -9.835], [1.595, -6.352, -9.884], [4.717, -11.781, -9.853], [4.722, -6.344, -9.786], [3.138, -3.655, -9.792], [0.014, -9.075, -7.926], [3.144, -9.084, -7.936], [-0.002, -3.641, -7.88], [1.57, -6.36, -7.903], [4.717, -11.791, -7.894], [4.724, -6.354, -7.845], [3.148, -3.636, -7.854], [1.579, -8.176, -7.332], [0.004, -5.453, -7.309], [-1.558, -8.168, -7.319], [4.713, -8.181, -7.317], [1.569, -2.715, -7.32], [3.148, -10.887, -7.311], [3.142, -5.455, -7.297], [3.148, -10.893, -5.421], [1.577, -8.175, -5.435], [0.004, -5.451, -5.42], [4.715, -8.177, -5.425], [3.143, -5.45, -5.412], [1.57, -2.72, -5.429], [0.007, 0.002, -5.426], [3.144, -3.629, -4.759], [0.004, -9.079, -4.758], [4.72, -11.803, -4.756], [3.145, -9.08, -4.754], [1.574, -6.361, -4.754], [0.001, -3.632, -4.759], [4.723, -6.357, -4.761], [3.145, -3.632, -2.798], [0.0, -9.08, -2.798], [4.718, -11.804, -2.798], [3.145, -9.08, -2.798], [1.573, -6.356, -2.798], [0.0, -3.632, -2.798], [4.718, -6.356, -2.798], [3.145, -10.896, -2.226], [1.573, -8.172, -2.226], [0.0, -5.448, -2.226], [4.718, -8.172, -2.226], [3.145, -5.448, -2.226], [1.573, -2.724, -2.226], [0.0, 0.0, -2.226], [3.145, -10.896, -0.334], [1.573, -8.172, -0.334], [0.0, -5.448, -0.334], [4.718, -8.172, -0.334], [3.145, -5.448, -0.334], [1.573, -2.724, -0.334], [0.0, 0.0, -0.334], [3.145, -3.632, 0.334], [0.0, -9.08, 0.334], [4.718, -11.804, 0.334], [3.145, -9.08, 0.334], [1.573, -6.356, 0.334], [0.0, -3.632, 0.334], [4.718, -6.356, 0.334], [3.145, -3.632, 2.3], [0.0, -9.08, 2.3], [4.718, -11.804, 2.3], [3.145, -9.08, 2.3], [1.573, -6.356, 2.3], [0.0, -3.632, 2.3], [4.718, -6.356, 2.3], [3.145, -10.896, 2.872], [1.573, -8.172, 2.872], [0.0, -5.448, 2.872], [4.718, -8.172, 2.872], [3.145, -5.448, 2.872], [1.573, -2.724, 2.872], [0.0, 0.0, 2.872], [3.145, -10.894, 4.763], [1.568, -8.172, 4.764], [-0.003, -5.449, 4.761], [4.715, -8.171, 4.76], [3.142, -5.45, 4.764], [1.566, -2.722, 4.761], [-0.003, 0.001, 4.762], [3.141, -3.629, 5.421], [-0.005, -9.079, 5.433], [4.717, -11.805, 5.433], [3.143, -9.076, 5.43], [1.566, -6.356, 5.432], [-0.006, -3.635, 5.43], [4.718, -6.357, 5.431], [-0.011, -3.638, 7.382], [4.713, -11.806, 7.392], [4.717, -6.358, 7.389], [3.137, -3.626, 7.374], [-0.01, -9.078, 7.395], [1.564, -6.355, 7.394], [3.14, -9.073, 7.389], [3.142, -5.441, 7.94], [3.14, -10.892, 7.948], [4.709, -13.618, 7.981], [1.554, -2.731, 7.967], [1.564, -8.173, 7.965], [4.721, -8.176, 7.983], [-0.011, -5.443, 7.993], [3.145, -5.418, 9.825], [3.146, -10.887, 9.835], [1.548, -2.736, 9.842], [6.272, -5.455, 9.888], [4.719, -8.173, 9.866], [-0.016, -5.458, 9.88], [1.561, -8.174, 9.878], [3.138, -3.603, 10.485], [3.152, -9.076, 10.533], [1.584, -6.337, 10.511], [4.679, -6.358, 10.537], [-0.012, -9.109, 10.546], [4.7, -11.804, 10.577], [-0.008, -3.64, 10.738], [0.774, -1.228, 12.987], [3.941, -9.891, 12.922], [2.977, -2.709, 12.951], [4.182, -7.049, 12.978], [1.829, -5.555, 12.937], [-0.576, -6.475, 13.08], [1.638, -8.216, 13.163], [4.894, -4.455, 13.28], [0.055, -3.692, 13.37], [2.72, -9.148, 15.219], [0.596, -7.307, 15.284], [3.196, -6.359, 15.261], [1.657, -1.924, 15.293], [4.774, -10.916, 15.299], [5.9, -5.534, 15.261], [3.709, -3.68, 15.271], [5.245, -8.153, 15.312], [1.155, -4.594, 15.35], [0.327, -2.318, 17.472], [1.902, -6.856, 17.469], [3.466, -11.391, 17.469], [-0.215, -5.025, 17.486], [1.392, -9.558, 17.457], [4.532, -5.914, 17.452], [2.436, -4.12, 17.492], [3.977, -8.658, 17.489], [-0.718, -7.749, 17.497], [3.723, -10.027, 19.659], [0.575, -0.951, 19.659], [2.145, -5.489, 19.665], [2.695, -2.745, 19.66], [4.267, -7.282, 19.651], [-0.449, -6.386, 19.665], [0.061, -3.667, 19.668], [1.634, -8.207, 19.664], [4.779, -4.574, 19.664], [1.11, -4.573, 21.858], [2.686, -9.116, 21.845], [5.834, -5.48, 21.848], [5.294, -8.202, 21.844], [0.587, -7.296, 21.852], [3.731, -3.661, 21.85], [4.777, -10.931, 21.841], [1.64, -1.844, 21.844], [3.209, -6.386, 21.841], [0.329, -2.299, 24.017], [1.903, -6.834, 24.035], [3.473, -11.361, 24.035], [-0.209, -5.061, 24.04], [1.378, -9.568, 24.034], [4.513, -5.942, 24.019], [2.421, -4.106, 24.049], [4.0, -8.673, 24.039], [-0.723, -7.747, 24.04], [3.742, -10.047, 26.259], [0.559, -0.963, 26.209], [2.124, -5.471, 26.209], [2.69, -2.712, 26.229], [4.266, -7.292, 26.204], [-0.428, -6.431, 26.275], [0.05, -3.669, 26.163], [1.667, -8.195, 26.21], [4.76, -4.568, 26.168]]}}, {"contact_face": "(0001)", "contact_strains_percent": [0.6, 0.6], "area_angstrom2": 60.0, "formula": "Al28Ga35Ge40N63V21", "electron_barrier_eV": 1.97, "hole_barrier_eV": 2.21, "interface_energy_J_per_m2": 1.79, "rough_electron_barrier_at_the_opposite_face_eV": 1.08, "k_mesh": [4, 4, 1], "largest_force_eV_per_angstrom": 0.105, "relaxation_settled": true, "thickest_mixed_layer_angstrom": 0.0, "contact_atoms": 61, "contact_atoms_over_3.6_angstrom_from_the_semiconductors": 45, "structure_from_the_learned_potential": {"lattice_angstrom": [[-1.573, 8.172, 0.0], [-6.291, -5.448, 0.0], [-2.998, -1.559, 38.579]], "species": ["V", "V", "Ge", "Ge", "V", "Ge", "Ge", "Ge", "Ge", "V", "V", "V", "Ge", "Ge", "Ge", "Ge", "N", "N", "N", "N", "N", "N", "N", "Ga", "Ga", "Ga", "Ga", "Ga", "Ga", "Ga", "N", "N", "N", "N", "N", "N", "N", "Al", "Al", "Al", "Al", "Al", "Al", "Al", "N", "N", "N", "N", "N", "N", "N", "Ga", "Ga", "Ga", "Ga", "Ga", "Ga", "Ga", "N", "N", "N", "N", "N", "N", "N", "Al", "Al", "Al", "Al", "Al", "Al", "Al", "N", "N", "N", "N", "N", "N", "N", "Ga", "Ga", "Ga", "Ga", "Ga", "Ga", "Ga", "N", "N", "N", "N", "N", "N", "N", "Al", "Al", "Al", "Al", "Al", "Al", "Al", "N", "N", "N", "N", "N", "N", "N", "Ga", "Ga", "Ga", "Ga", "Ga", "Ga", "Ga", "N", "N", "N", "N", "N", "N", "N", "Al", "Al", "Al", "Al", "Al", "Al", "Al", "N", "N", "N", "N", "N", "N", "N", "Ga", "Ga", "Ga", "Ga", "Ga", "Ga", "Ga", "Ge", "Ge", "Ge", "Ge", "Ge", "Ge", "V", "V", "V", "Ge", "Ge", "V", "V", "V", "Ge", "Ge", "Ge", "Ge", "Ge", "Ge", "Ge", "Ge", "Ge", "Ge", "V", "V", "V", "Ge", "Ge", "Ge", "Ge", "Ge", "Ge", "V", "V", "V", "Ge", "Ge", "Ge", "Ge", "Ge", "Ge", "V", "V", "V"], "cartesian_positions_angstrom": [[-4.039, 5.528, -14.749], [-0.911, 1.991, -14.752], [-5.044, -1.585, -14.695], [-6.245, 3.78, -14.662], [-5.783, 1.118, -14.62], [-1.509, 4.697, -14.619], [-3.49, 2.802, -14.53], [-2.0, 7.421, -14.527], [-2.873, 0.224, -14.523], [-5.039, 3.065, -12.52], [-4.732, -2.836, -12.505], [-5.822, -5.065, -12.451], [-0.977, 2.815, -12.425], [-6.066, -0.243, -12.395], [-3.713, 5.301, -12.359], [-3.5, -0.572, -12.328], [-4.73, 2.726, -10.612], [-6.276, -5.437, -10.586], [-1.566, 2.733, -10.569], [-3.154, 5.442, -10.519], [-3.152, -0.027, -10.498], [-6.276, 0.003, -10.458], [-4.732, -2.709, -10.459], [-3.154, 1.82, -9.947], [-1.544, -0.894, -9.882], [-6.282, 1.824, -9.868], [-1.578, 4.54, -9.859], [-4.755, 4.524, -9.826], [-6.286, -3.631, -9.828], [-4.727, -0.93, -9.748], [-3.144, 1.818, -7.968], [-1.563, -0.91, -7.929], [-6.288, 1.82, -7.924], [-1.577, 4.54, -7.916], [-4.718, 4.533, -7.894], [-6.299, -3.636, -7.896], [-4.717, -0.907, -7.84], [-3.132, 0.01, -7.317], [-4.71, 2.714, -7.319], [-1.585, 2.722, -7.319], [-3.146, 5.45, -7.312], [-1.571, 8.169, -7.31], [-6.299, 0.006, -7.299], [-4.721, -2.733, -7.287], [-4.72, -2.728, -5.419], [-6.297, 0.004, -5.428], [-3.139, 0.006, -5.439], [-4.716, 2.719, -5.442], [0.0, -0.001, -5.436], [-1.578, 2.725, -5.442], [-3.148, 5.45, -5.437], [-6.297, -3.632, -4.749], [-1.576, 4.54, -4.749], [-4.716, -0.904, -4.753], [-6.29, 1.819, -4.748], [-1.572, -0.907, -4.749], [-3.145, 1.817, -4.748], [-4.717, 4.536, -4.75], [-6.291, -3.632, -2.798], [-1.573, 4.54, -2.798], [-4.718, -0.908, -2.798], [-6.291, 1.816, -2.798], [-1.573, -0.908, -2.798], [-3.145, 1.816, -2.798], [-4.718, 4.54, -2.798], [-4.718, -2.724, -2.226], [-6.291, 0.0, -2.226], [-3.145, 0.0, -2.226], [-4.718, 2.724, -2.226], [0.0, 0.0, -2.226], [-1.573, 2.724, -2.226], [-3.145, 5.448, -2.226], [-4.718, -2.724, -0.334], [-6.291, 0.0, -0.334], [-3.145, 0.0, -0.334], [-4.718, 2.724, -0.334], [0.0, 0.0, -0.334], [-1.573, 2.724, -0.334], [-3.145, 5.448, -0.334], [-6.291, -3.632, 0.334], [-1.573, 4.54, 0.334], [-4.718, -0.908, 0.334], [-6.291, 1.816, 0.334], [-1.573, -0.908, 0.334], [-3.145, 1.816, 0.334], [-4.718, 4.54, 0.334], [-6.291, -3.632, 2.3], [-1.573, 4.54, 2.3], [-4.718, -0.908, 2.3], [-6.291, 1.816, 2.3], [-1.573, -0.908, 2.3], [-3.145, 1.816, 2.3], [-4.718, 4.54, 2.3], [-4.718, -2.724, 2.872], [-6.291, 0.0, 2.872], [-3.145, 0.0, 2.872], [-4.718, 2.724, 2.872], [0.0, 0.0, 2.872], [-1.573, 2.724, 2.872], [-3.145, 5.448, 2.872], [-4.718, -2.723, 4.77], [-6.291, 0.002, 4.773], [-3.148, -0.002, 4.773], [-4.721, 2.726, 4.77], [0.0, -0.001, 4.771], [-1.573, 2.727, 4.772], [-3.146, 5.448, 4.769], [-6.289, -3.632, 5.422], [-1.574, 4.545, 5.427], [-4.722, -0.91, 5.427], [-6.29, 1.817, 5.428], [-1.572, -0.909, 5.423], [-3.148, 1.818, 5.418], [-4.718, 4.543, 5.427], [-4.716, 4.543, 7.394], [-1.57, -0.909, 7.393], [-6.289, -3.633, 7.393], [-3.148, 1.817, 7.388], [-1.571, 4.548, 7.406], [-6.288, 1.813, 7.409], [-4.724, -0.912, 7.408], [-3.142, -0.002, 7.932], [-1.573, 2.725, 7.931], [-0.001, 0.002, 7.952], [-4.715, 2.735, 7.959], [-6.291, 0.001, 7.963], [-4.714, -2.735, 7.97], [-3.152, 5.45, 7.973], [-3.143, -0.006, 9.839], [-1.588, 2.726, 9.834], [-4.711, 2.736, 9.86], [0.003, 0.01, 9.862], [-4.726, -2.74, 9.878], [-3.146, 5.457, 9.877], [-6.287, 0.0, 9.921], [-3.147, 1.807, 10.468], [-4.699, -0.931, 10.49], [-1.591, 4.532, 10.516], [-6.321, -3.626, 10.525], [-6.278, 1.842, 10.521], [-1.57, -0.892, 10.533], [-4.717, 4.544, 10.696], [-6.608, 2.678, 12.975], [-3.699, -1.059, 12.966], [-4.116, 1.749, 12.983], [-5.867, -2.812, 12.99], [-2.688, 6.424, 12.993], [-2.121, 3.736, 12.992], [-6.285, -0.008, 13.126], [-1.574, 0.844, 13.224], [-4.703, 4.521, 13.341], [-4.962, -0.491, 15.191], [-1.321, 5.886, 15.201], [-0.794, 3.143, 15.254], [-2.37, -1.402, 15.266], [-5.478, 2.244, 15.27], [-0.202, 0.392, 15.219], [-2.896, 1.326, 15.231], [-4.531, -3.197, 15.282], [-3.34, 4.043, 15.29], [-1.815, 2.221, 17.412], [-3.391, -2.318, 17.418], [-6.544, 1.313, 17.403], [-1.303, -0.478, 17.411], [-4.457, 3.153, 17.428], [-6.029, -1.38, 17.406], [-3.93, 0.421, 17.408], [-5.507, -4.128, 17.446], [-2.341, 4.972, 17.434], [-3.652, -0.93, 19.564], [-6.799, 2.684, 19.588], [-2.087, 3.603, 19.599], [-5.759, -2.765, 19.589], [-2.596, 6.322, 19.604], [-4.191, 1.78, 19.589], [-1.567, 0.884, 19.599], [-4.71, 4.51, 19.593], [-6.297, -0.028, 19.593], [-0.251, 0.386, 21.749], [-3.432, 4.079, 21.776], [-4.96, -0.507, 21.723], [-2.852, 1.35, 21.756], [-4.444, -3.185, 21.772], [-1.297, 5.844, 21.836], [-0.747, 3.164, 21.759], [-2.369, -1.399, 21.718], [-5.533, 2.199, 21.748]]}, "structure_relaxed_in_r2scan": {"lattice_angstrom": [[-1.573, 8.172, 0.0], [-6.291, -5.448, 0.0], [-2.846, -1.722, 38.634]], "species": ["V", "V", "Ge", "Ge", "V", "Ge", "Ge", "Ge", "Ge", "V", "V", "V", "Ge", "Ge", "Ge", "Ge", "N", "N", "N", "N", "N", "N", "N", "Ga", "Ga", "Ga", "Ga", "Ga", "Ga", "Ga", "N", "N", "N", "N", "N", "N", "N", "Al", "Al", "Al", "Al", "Al", "Al", "Al", "N", "N", "N", "N", "N", "N", "N", "Ga", "Ga", "Ga", "Ga", "Ga", "Ga", "Ga", "N", "N", "N", "N", "N", "N", "N", "Al", "Al", "Al", "Al", "Al", "Al", "Al", "N", "N", "N", "N", "N", "N", "N", "Ga", "Ga", "Ga", "Ga", "Ga", "Ga", "Ga", "N", "N", "N", "N", "N", "N", "N", "Al", "Al", "Al", "Al", "Al", "Al", "Al", "N", "N", "N", "N", "N", "N", "N", "Ga", "Ga", "Ga", "Ga", "Ga", "Ga", "Ga", "N", "N", "N", "N", "N", "N", "N", "Al", "Al", "Al", "Al", "Al", "Al", "Al", "N", "N", "N", "N", "N", "N", "N", "Ga", "Ga", "Ga", "Ga", "Ga", "Ga", "Ga", "Ge", "Ge", "Ge", "Ge", "Ge", "Ge", "V", "V", "V", "Ge", "Ge", "V", "V", "V", "Ge", "Ge", "Ge", "Ge", "Ge", "Ge", "Ge", "Ge", "Ge", "Ge", "V", "V", "V", "Ge", "Ge", "Ge", "Ge", "Ge", "Ge", "V", "V", "V", "Ge", "Ge", "Ge", "Ge", "Ge", "Ge", "V", "V", "V"], "cartesian_positions_angstrom": [[-4.157, 5.742, -14.661], [-0.999, 2.079, -14.739], [-5.187, -1.537, -14.682], [-6.329, 3.849, -14.647], [-5.889, 1.223, -14.569], [-1.583, 4.838, -14.615], [-3.56, 2.905, -14.576], [-2.093, 7.537, -14.514], [-2.987, 0.342, -14.525], [-5.031, 3.062, -12.552], [-4.801, -2.886, -12.524], [-5.916, -4.976, -12.411], [-1.058, 2.934, -12.408], [-6.136, -0.196, -12.379], [-3.556, 5.062, -12.361], [-3.529, -0.663, -12.393], [-4.734, 2.711, -10.597], [-6.281, -5.417, -10.562], [-1.567, 2.748, -10.512], [-3.143, 5.449, -10.48], [-3.137, -0.048, -10.547], [-6.27, 0.002, -10.42], [-4.716, -2.718, -10.434], [-3.156, 1.807, -9.974], [-1.545, -0.896, -9.888], [-6.28, 1.83, -9.876], [-1.574, 4.549, -9.827], [-4.741, 4.514, -9.84], [-6.281, -3.608, -9.827], [-4.708, -0.932, -9.772], [-3.148, 1.81, -7.961], [-1.564, -0.906, -7.915], [-6.293, 1.824, -7.902], [-1.576, 4.543, -7.88], [-4.714, 4.531, -7.877], [-6.3, -3.633, -7.87], [-4.711, -0.908, -7.841], [-3.132, 0.009, -7.323], [-4.71, 2.714, -7.326], [-1.588, 2.72, -7.324], [-3.149, 5.452, -7.313], [-1.571, 8.172, -7.311], [-6.292, 0.008, -7.307], [-4.717, -2.734, -7.298], [-4.719, -2.727, -5.413], [-6.292, 0.002, -5.42], [-3.138, 0.005, -5.43], [-4.714, 2.718, -5.431], [0.001, -0.002, -5.422], [-1.579, 2.724, -5.431], [-3.147, 5.452, -5.423], [-6.296, -3.632, -4.757], [-1.575, 4.54, -4.758], [-4.714, -0.906, -4.76], [-6.289, 1.817, -4.755], [-1.572, -0.907, -4.754], [-3.145, 1.816, -4.753], [-4.717, 4.535, -4.758], [-6.291, -3.632, -2.798], [-1.573, 4.54, -2.798], [-4.718, -0.908, -2.798], [-6.291, 1.816, -2.798], [-1.573, -0.908, -2.798], [-3.145, 1.816, -2.798], [-4.718, 4.54, -2.798], [-4.718, -2.724, -2.226], [-6.291, 0.0, -2.226], [-3.145, 0.0, -2.226], [-4.718, 2.724, -2.226], [0.0, 0.0, -2.226], [-1.573, 2.724, -2.226], [-3.145, 5.448, -2.226], [-4.718, -2.724, -0.334], [-6.291, 0.0, -0.334], [-3.145, 0.0, -0.334], [-4.718, 2.724, -0.334], [0.0, 0.0, -0.334], [-1.573, 2.724, -0.334], [-3.145, 5.448, -0.334], [-6.291, -3.632, 0.334], [-1.573, 4.54, 0.334], [-4.718, -0.908, 0.334], [-6.291, 1.816, 0.334], [-1.573, -0.908, 0.334], [-3.145, 1.816, 0.334], [-4.718, 4.54, 0.334], [-6.291, -3.632, 2.3], [-1.573, 4.54, 2.3], [-4.718, -0.908, 2.3], [-6.291, 1.816, 2.3], [-1.573, -0.908, 2.3], [-3.145, 1.816, 2.3], [-4.718, 4.54, 2.3], [-4.718, -2.724, 2.872], [-6.291, 0.0, 2.872], [-3.145, 0.0, 2.872], [-4.718, 2.724, 2.872], [0.0, 0.0, 2.872], [-1.573, 2.724, 2.872], [-3.145, 5.448, 2.872], [-4.721, -2.722, 4.76], [-6.294, 0.003, 4.763], [-3.148, -0.001, 4.762], [-4.723, 2.728, 4.76], [-0.002, 0.002, 4.761], [-1.574, 2.728, 4.763], [-3.146, 5.45, 4.76], [-6.291, -3.63, 5.431], [-1.576, 4.544, 5.434], [-4.724, -0.908, 5.431], [-6.294, 1.819, 5.433], [-1.573, -0.907, 5.431], [-3.15, 1.819, 5.423], [-4.72, 4.546, 5.429], [-4.721, 4.552, 7.378], [-1.575, -0.903, 7.387], [-6.293, -3.629, 7.388], [-3.154, 1.82, 7.377], [-1.577, 4.546, 7.395], [-6.299, 1.824, 7.393], [-4.729, -0.907, 7.389], [-3.152, 0.001, 7.947], [-1.581, 2.724, 7.949], [-0.008, 0.008, 7.975], [-4.724, 2.744, 7.964], [-6.295, 0.009, 7.967], [-4.716, -2.725, 7.985], [-3.157, 5.453, 7.986], [-3.152, -0.006, 9.832], [-1.6, 2.711, 9.842], [-4.725, 2.752, 9.838], [-0.009, 0.021, 9.877], [-4.724, -2.724, 9.867], [-3.142, 5.461, 9.869], [-6.297, 0.016, 9.883], [-3.185, 1.806, 10.479], [-4.719, -0.916, 10.54], [-1.583, 4.527, 10.514], [-6.305, -3.606, 10.546], [-6.28, 1.852, 10.542], [-1.581, -0.899, 10.568], [-4.715, 4.555, 10.734], [-6.434, 2.647, 12.975], [-3.603, -1.188, 12.897], [-4.035, 1.446, 12.942], [-5.954, -2.82, 12.991], [-2.558, 6.411, 13.022], [-2.137, 3.865, 12.963], [-6.226, -0.087, 13.11], [-1.57, 0.67, 13.284], [-4.605, 4.558, 13.346], [-4.904, -0.555, 15.2], [-1.241, 5.831, 15.256], [-0.755, 3.08, 15.288], [-2.295, -1.43, 15.269], [-5.4, 2.208, 15.277], [-0.114, 0.337, 15.245], [-2.828, 1.332, 15.266], [-4.465, -3.237, 15.283], [-3.307, 3.984, 15.327], [-1.77, 2.172, 17.47], [-3.351, -2.362, 17.447], [-6.485, 1.271, 17.445], [-1.231, -0.52, 17.44], [-4.388, 3.11, 17.47], [-5.956, -1.432, 17.439], [-3.88, 0.378, 17.454], [-5.444, -4.172, 17.482], [-2.268, 4.917, 17.487], [-3.592, -0.99, 19.617], [-6.757, 2.63, 19.648], [-2.029, 3.544, 19.661], [-5.697, -2.803, 19.644], [-2.536, 6.29, 19.643], [-4.136, 1.746, 19.637], [-1.494, 0.819, 19.662], [-4.651, 4.47, 19.645], [-6.234, -0.075, 19.64], [-0.183, 0.354, 21.845], [-3.357, 4.016, 21.839], [-4.906, -0.564, 21.781], [-2.816, 1.292, 21.809], [-4.381, -3.222, 21.839], [-1.246, 5.807, 21.872], [-0.686, 3.105, 21.863], [-2.296, -1.451, 21.794], [-5.457, 2.156, 21.841]]}}], "run_times": ["structure search with the learned potential PET-MAD, 2 runs (187 to 205 atoms): 772 to 1,280 s each on 16 vCPUs (AMD EPYC, Intel Xeon).", "r²SCAN relaxation in our DFT code, 2 runs (187 to 205 atoms): 451 to 660 s each on 16 vCPUs (Intel Xeon).", "r²SCAN single point in our DFT code (205 atoms): 4,326 s on 16 vCPUs (Intel Xeon).", "r²SCAN single point in our DFT code (187 atoms): 322 s on 16 vCPUs (Intel Xeon)."]}